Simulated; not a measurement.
{"formula": "C8H13CuN5O7", "space_group": "P-1", "property": "relaxed structure and formation energy", "method": {"name": "r²SCAN+rVV10", "program": "dft", "known_error": "On molecular and organic crystals with hydrogen in our tests, none with a Hubbard U, it put 14 formation energies 0.1 eV per atom below their measured enthalpies, and made volumes 5% too small, on average. Its competing phases and elements may have used any of our builds. Put on one zero, their energies agreed within 0.13 meV per atom in nine of ten, but about one magnetic run in fifty ended in another state."}, "notes": ["The hull is built from a list of measured and predicted phases of these elements, in the same method. Most of those were relaxed by a learned potential and then loosely by DFT, which in a few left the potential's cell as it was.", "In our tests the cohesive energies of 22 transition metals missed by 0.4 eV per atom on average, and a compound carries its elements' errors in proportion.", "The formation energy leaves out zero-point energy, which matters with so much hydrogen, and in our tests those of compounds rich in N–H bonds lay 0.06 to 0.19 eV per atom below their measured enthalpies.", "The cohesive energy is relative to free atoms, and not to free molecules.", "An organic compound can lie far above the hull and still keep, since its bonds change only over high barriers.", "The groups are judged by their atoms' distances, and leave out bonds to metals.", "A label such as C1 counts that element's sites, in the structure's order.", "The formation energy is relative to fcc Cu, graphite, O₂ molecules, N₂ molecules and H₂ molecules.", "Our list of phases has no other structure of this formula, so none was compared.", "r²SCAN binds monovalent Cu in oxides too weakly against divalent Cu and the metal, by about 0.1 eV for each Cu atom in our test against measurement. So it makes Cu₂O unstable against CuO and Cu, though the real one is stable.", "Without a U, the gap in r²SCAN+rVV10 of a compound with moments on an open d shell can be several times too narrow.", "r²SCAN+rVV10 can choose the wrong magnetic order, or give one to a crystal that really has none."], "caution": "Some of these results are doubtful; see the notes after them.", "values": {"formation_energy_eV_per_atom": -0.535, "energy_above_hull_meV_per_atom": 154, "cohesive_energy_eV_per_atom": 4.66, "band_gap_eV": 1.91, "gap_is_direct": false, "least_direct_gap_eV": 1.93, "density_g_per_cm3": 1.96, "volume_Å3_per_atom": 8.86, "magnetic_order": "ferromagnetic", "kind_of_order_is_decided_in_this_method": false, "net_moment_μB_per_formula_unit": 1.0, "covalent_groups_of_non_metals_per_formula_unit": {"C5H5N5": 1, "C3H2O4": 1, "H2O": 3}, "dimensions_of_bonding": 0, "is_polar": false, "nearest_neighbours_Å": {"O–H": 0.97, "N–H": 1.03, "C–H": 1.08, "C–O": 1.25, "C–N": 1.31, "N–N": 1.36, "Cu–O": 1.92}, "neighbours": {"Cu": "4 O (3 at 1.92 to 1.98 and 1 at 2.28 Å) and 1 N at 1.98 Å [CuO₄N square pyramid]", "C1": "1 H at 1.08 Å and 2 N at 1.31 and 1.36 Å (N–C–N 116°)", "C2": "2 N at 1.32 and 1.37 Å and 1 C at 1.40 Å", "C3": "3 N (1 at 1.33, 1 at 1.35 and 1 at 1.38 Å)", "C4 and C7": "2 O at 1.25 to 1.28 Å (121° apart) and 1 C at 1.51 Å", "C5": "1 H at 1.08 Å and 2 C at 1.38 and 1.40 Å (C–C–C 120°)", "C6": "1 H at 1.09 Å, 1 N at 1.35 Å and 1 C at 1.38 Å (N–C–C 125°)", "C8": "2 H at 1.09 and 1.10 Å (107° apart) and 2 C at 1.51 Å (C–C–C 119°)", "O1": "2 H at 0.98 and 1.00 Å (106° apart) and 1 Cu at 2.28 Å", "O2 and O4": "1 C at 1.25 Å", "O3 and O5": "1 C at 1.27 to 1.28 Å and 1 Cu at 1.92 to 1.95 Å (C–O–Cu 126 to 129°)", "O6": "2 H at 0.99 Å (110° apart) and 1 Cu at 1.98 Å", "O7": "2 H at 0.97 and 0.99 Å (103° apart)", "N1": "1 C at 1.31 Å and 1 N at 1.36 Å (C–N–N 102°)", "N2": "2 H at 1.03 Å (117° apart) and 1 C at 1.32 Å", "N3": "1 N at 1.36 Å and 2 C at 1.37 and 1.38 Å", "N4": "2 C at 1.35 and 1.36 Å (104° apart) and 1 Cu at 1.98 Å", "N5": "2 C at 1.33 and 1.35 Å (115° apart)", "H1, H2, H7 and H11": "1 O at 0.98 to 1.00 Å, facing 1 O at 1.64 to 1.71 Å (O–H···O 165 to 175°)", "H3, H4, H8, H10 and H12": "1 C at 1.08 to 1.10 Å", "H5 and H6": "1 N at 1.03 Å, facing 1 O at 1.80 to 1.81 Å (N–H···O 158 to 174°)", "H9": "1 O at 0.99 Å, facing 1 N at 1.74 Å (O–H···N 153°)", "H13": "1 O at 0.97 Å, facing 1 O at 2.05 Å (O–H···O 158°)"}, "lowest_mixture_of_other_formulas": [{"formula": "NH4HCO3", "space_group": "Pccn", "share_of_atoms": 0.588, "formation_energy_eV_per_atom": -0.965, "structure_is_from": "the Materials Project"}, {"formula": "NH4CH2O2N", "space_group": "Ibam", "share_of_atoms": 0.162, "formation_energy_eV_per_atom": -0.731, "structure_is_from": "the Materials Project"}, {"formula": "C", "share_of_atoms": 0.162}, {"formula": "N2", "space_group": "P4_2/mnm", "share_of_atoms": 0.059, "formation_energy_eV_per_atom": -0.047, "structure_is_from": "the Materials Project"}, {"formula": "Cu", "share_of_atoms": 0.029}], "energy_above_that_mixture_meV_per_atom": 154}, "structure": {"cell": {"a": 6.631, "b": 7.449, "c": 12.976, "alpha": 86.04, "beta": 80.95, "gamma": 72.18}, "sites": [["Cu", "2i", 0.2526, 0.1233, 0.33], ["C", "2i", 0.2322, 0.3618, 0.1343], ["C", "2i", 0.241, 0.1277, 0.9151], ["C", "2i", 0.2496, 0.0808, 0.1002], ["C", "2i", 0.2485, 0.4486, 0.441], ["C", "2i", 0.251, 0.9366, 0.9159], ["C", "2i", 0.2611, 0.8318, 0.0079], ["C", "2i", 0.2667, 0.1398, 0.5508], ["C", "2i", 0.3136, 0.3265, 0.5351], ["O", "2i", 0.112, 0.777, 0.6407], ["O", "2i", 0.1866, 0.6239, 0.4513], ["O", "2i", 0.2615, 0.0462, 0.4736], ["O", "2i", 0.2428, 0.0769, 0.6424], ["O", "2i", 0.2685, 0.3751, 0.3526], ["O", "2i", 0.3045, 0.8537, 0.3031], ["O", "2i", 0.3456, 0.5717, 0.781], ["N", "2i", 0.2297, 0.3725, 0.033], ["N", "2i", 0.2322, 0.2425, 0.8331], ["N", "2i", 0.24, 0.1931, 0.0113], ["N", "2i", 0.2459, 0.1896, 0.1797], ["N", "2i", 0.2607, 0.8998, 0.1015], ["H", "2i", 0.1457, 0.7278, 0.5694], ["H", "2i", 0.1631, 0.8901, 0.637], ["H", "2i", 0.2213, 0.4826, 0.1785], ["H", "2i", 0.2514, 0.4078, 0.6059], ["H", "2i", 0.2642, 0.3689, 0.8337], ["H", "2i", 0.2443, 0.1865, 0.7615], ["H", "2i", 0.2366, 0.7783, 0.3547], ["H", "2i", 0.257, 0.8699, 0.8437], ["H", "2i", 0.2798, 0.8341, 0.2319], ["H", "2i", 0.2714, 0.6838, 0.0061], ["H", "2i", 0.2532, 0.6414, 0.7296], ["H", "2i", 0.489, 0.2896, 0.5266], ["H", "2i", 0.4884, 0.5571, 0.7444]], "relaxed_in": "r²SCAN+rVV10", "before_relaxation": {"source": "a measured one from the Crystallography Open Database", "space_group": "P-1", "cell": {"a": 6.927, "b": 7.603, "c": 13.009, "alpha": 87.03, "beta": 81.78, "gamma": 71.48}, "sites": [["Cu", "2i", 0.2393, 0.1187, 0.335], ["C", "2i", 0.2288, 0.3487, 0.1387], ["C", "2i", 0.2434, 0.1191, 0.9173], ["C", "2i", 0.2479, 0.073, 0.1017], ["C", "2i", 0.2534, 0.438, 0.4431], ["C", "2i", 0.2545, 0.9337, 0.9157], ["C", "2i", 0.2624, 0.8312, 0.0058], ["C", "2i", 0.2662, 0.1363, 0.5541], ["C", "2i", 0.3018, 0.3215, 0.5394], ["O", "2i", 0.1153, 0.7792, 0.6406], ["O", "2i", 0.2165, 0.6069, 0.4509], ["O", "2i", 0.2557, 0.045, 0.4773], ["O", "2i", 0.2559, 0.0734, 0.6438], ["O", "2i", 0.2594, 0.3629, 0.3572], ["O", "2i", 0.2781, 0.857, 0.3071], ["O", "2i", 0.3481, 0.5582, 0.7796], ["N", "2i", 0.2282, 0.361, 0.0383], ["N", "2i", 0.2359, 0.2346, 0.8375], ["N", "2i", 0.2399, 0.1835, 0.0147], ["N", "2i", 0.2417, 0.18, 0.1829], ["N", "2i", 0.2603, 0.8955, 0.1007], ["H", "2i", 0.146, 0.737, 0.587], ["H", "2i", 0.148, 0.861, 0.638], ["H", "2i", 0.2209, 0.4501, 0.178], ["H", "2i", 0.2239, 0.3971, 0.5984], ["H", "2i", 0.2289, 0.3477, 0.847], ["H", "2i", 0.2379, 0.1968, 0.7761], ["H", "2i", 0.256, 0.788, 0.339], ["H", "2i", 0.2566, 0.8787, 0.8532], ["H", "2i", 0.266, 0.834, 0.254], ["H", "2i", 0.2698, 0.7076, 0.001], ["H", "2i", 0.278, 0.628, 0.739], ["H", "2i", 0.4458, 0.3006, 0.5444], ["H", "2i", 0.465, 0.545, 0.749]]}}, "measured": ["Measured at 100 K: a = 6.927 Å, b = 7.603 Å, c = 13.009 Å, α = 87.03°, β = 81.78° and γ = 71.48° (Caballero et al., Dalton transactions, 2012; COD 7017745). The relaxed volume is 6.3% smaller. In the measured cell, the relaxed fractional coordinates put every atom but H within 0.21 Å of its measured place, and every H within 0.36 Å. A measured place of H is often rough, above all where it was found with X-rays, which hardly see H and put it too near the atom that it is bonded to."], "notes_on_the_results": {"notes": ["DFT reaches this structure both by itself and after a learned potential has taken the relaxation's first steps. No distortion of lower symmetry was looked for, except any that an order of spins or orbitals brings, so the crystal may be unstable against one.", "The lowest orders that were compared lie within 1 meV per magnetic atom of each other, so in this method the crystal would order only below about 10 K, if at all, unless other pairs of spins couple more strongly.", "Its volume ends 6% smaller than in the measured structure from which it began. The calculation leaves out thermal and zero-point expansion.", "The strongest bonds, judged by their lengths, form separate CuC₈O₆N₅H₁₁ and H₂O groups, and the shortest contact between those is O–H at 1.64 Å. That joins two of one kind of part, and not parts of different kinds. Between atoms other than H it is O–O at 2.63 Å.", "The magnetic order is undecided, since the lowest states are too close to rank with confidence.", "The band gap is indirect, from the zone-boundary point k = (0.5, 0.5, 0.5) to the zone-boundary point k = (0, 0.5, 0). Both edges of the gap belong to the minority spin. The least direct gap within one spin lies at a point near k = (0.32, 0.38, −0.1). Here k is in the reciprocal axes of the conventional cell."]}, "run_times": {"relaxation_and_ground_state": ["The learned potential PET-MAD, first guess at the structure, which DFT may not use (68 atoms): 67 s on 4 vCPUs (AMD EPYC).", "r²SCAN+rVV10 single point, 25 runs: from 11 s (68 atoms, 12 k-points, light settings) to 45 s (136 atoms, 9 k-points, spin-polarised, light settings) on 16 vCPUs (Intel Xeon), summing to 10 min.", "r²SCAN+rVV10 relaxation, 5 runs (68 atoms, spin-polarised): from 25 s (18 k-points, 2 steps) to 3.0 min (80 k-points, 2 steps) on 16 vCPUs (Intel Xeon), summing to 8.7 min.", "r²SCAN+rVV10 single point with band energies, 2 runs (68 atoms, 80 k-points, spin-polarised): 2.7 min (bands at 52 k-points) and 3.1 min (bands at 111 k-points) on 16 vCPUs (Intel Xeon).", "Together these used 6.7 vCPU-hours."]}}